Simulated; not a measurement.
{"formula": "GaAlP2", "space_group": "P-4m2", "property": "infrared spectrum", "method": {"name": "r²SCAN, from the harmonic vibrations at Γ and the Born charges", "program": "dft", "known_error": "In our tests of r²SCAN on 200 measured infrared and Raman lines of 41 crystals, half of the frequencies were within 1.6% and nine in ten within 7%, soft ones worst, but no intensity was compared with a measurement."}, "notes": ["By symmetry, the optical modes are A1, seen in Raman spectra alone; and 2B2 + 3E, seen in both Raman and infrared spectra.", "Only a few kinds of bond are examined in naming a mode's motion, so it may also stretch others.", "The lines are at their harmonic, transverse frequencies. Stability away from Γ wasn't calculated. Intensities are areas, averaged over directions and for a mole of the formula as it's written. A relative one has the largest as 100, and is null where symmetry forbids the line. Brackets give the direction of the field that is absorbed. Only the main shares of the kinetic energy are given.", "The remaining notes are on the crystal's structure and ground state.", "The gap in r²SCAN is typically 20 to 30% too narrow, by our tests."], "values": {"infrared_active_lines": 5, "strongest_line_cm-1": 438, "its_intensity_km_per_mol": 732, "total_intensity_km_per_mol": 1650, "highest_polar_longitudinal_frequency_cm-1": 477, "lines": [{"frequency_cm-1": 131, "symmetry": "E (⊥ c)", "relative_intensity": 0, "raman_active": true, "kinetic_energy": "P 35%, Al 32%, Ga 32%"}, {"frequency_cm-1": 300, "symmetry": "B2 (∥ c)", "relative_intensity": 12, "raman_active": true, "kinetic_energy": "Ga 56%, P 27%, Al 18%", "motion": "stretches Ga–P"}, {"frequency_cm-1": 348, "symmetry": "E (⊥ c)", "relative_intensity": 47, "raman_active": true, "kinetic_energy": "P 77%, Ga 23%", "motion": "stretches Ga–P"}, {"frequency_cm-1": 365, "symmetry": "A1", "relative_intensity": null, "raman_active": true, "kinetic_energy": "P 100%"}, {"frequency_cm-1": 435, "symmetry": "B2 (∥ c)", "relative_intensity": 67, "raman_active": true, "kinetic_energy": "Al 65%, P 34%", "motion": "stretches Al–P"}, {"frequency_cm-1": 438, "symmetry": "E (⊥ c)", "relative_intensity": 100, "raman_active": true, "kinetic_energy": "Al 51%, P 49%", "motion": "stretches Al–P"}]}, "structure": {"cell": {"a": 3.867, "c": 5.464}, "sites": [["Ga", "1a", 0, 0, 0], ["Al", "1c", 0.5, 0.5, 0.5], ["P", "2g", 0, 0.5, 0.2501]], "relaxed_in": "r²SCAN", "starting_structure": "a calculated one from the Materials Project"}, "ground_state": {"method": "r²SCAN", "program": "dft", "energy_above_hull_meV_per_atom": 4, "magnetic_order": "none"}, "notes_on_the_results": {"notes": ["The Born charges, as means over directions and each element's atoms, are 2.22 for Ga, 2.20 for Al and −2.21 for P."]}, "run_times": {"this_property": ["r²SCAN DFPT Γ-point phonons, permittivity and Born charges with their ground state (4 atoms, 245 k-points, 700-point k-mesh for the density and further k-points of its own for the field's response): 22 s on 4 vCPUs (Intel Xeon 6975P-C)."]}}